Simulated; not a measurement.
{"formula": "BaLaAs2S6", "space_group": "P2_1/c", "property": "band gap under pressure", "method": {"name": "r²SCAN+rVV10, from cells of slightly less and more volume with the shape and atoms relaxed, at 0 K", "program": "dft", "known_error": "In our tests of r²SCAN on nine mostly stiff crystals without moments, the gap's dE/d ln V was on average 1.0 eV from the measured one and its dE/dP 7 meV per GPa, though a soft crystal's error per GPa can be many times that."}, "notes": ["The remaining notes are on the crystal's structure and ground state.", "The gap in r²SCAN+rVV10 is typically 20 to 30% too narrow, by our tests."], "values": {"gap_slope_with_pressure_meV_per_GPa": -140, "gap_slope_with_log_volume_eV": 4.57, "least_direct_gap_slope_with_log_volume_eV": 2.22, "hydrostatic_bulk_modulus_GPa": 32.7}, "structure": {"cell": {"a": 4.368, "b": 14.414, "c": 15.659, "beta": 93.63}, "sites": [["Ba", "4e", 0.2338, 0.1939, 0.1816], ["La", "4e", 0.2881, 0.1303, 0.9064], ["As", "4e", 0.3423, 0.5431, 0.8042], ["As", "4e", 0.3821, 0.6402, 0.0142], ["S", "4e", 0.1578, 0.0106, 0.0536], ["S", "4e", 0.2394, 0.1685, 0.3869], ["S", "4e", 0.2466, 0.6757, 0.7229], ["S", "4e", 0.2662, 0.7108, 0.4712], ["S", "4e", 0.2942, 0.0989, 0.5949], ["S", "4e", 0.3291, 0.5226, 0.2835]], "relaxed_in": "r²SCAN+rVV10", "starting_structure": "a guess, made by putting other elements into another crystal's structure, and relaxing or resizing it with learned potentials"}, "ground_state": {"method": "r²SCAN+rVV10", "program": "dft", "energy_above_hull_meV_per_atom": 0, "band_gap_eV": 1.83, "magnetic_order": "none"}, "notes_on_the_results": {"notes": ["With 2% less and more volume (steps of 0.02 in ln V), and the shape and atoms relaxed, the pressure changes by +0.71 and −0.60 GPa, which is a bulk modulus of 32.7 GPa. Each 1% of volume changes a by 0.50%, b by 0.40% and c by 0.11%, and the angles too.", "The r²SCAN+rVV10 gap changes by −92 meV when squeezed and by +91 meV when stretched, so dE/d ln V is 4.57 eV and dE/dP is −139.6 meV per GPa.", "The least direct gap changes by −45 meV when squeezed and by +44 meV when stretched, so its dE/d ln V is 2.22 eV and its dE/dP is −67.8 meV per GPa."]}, "run_times": {"this_property": ["r²SCAN+rVV10 relaxation in a fixed cell, 9 runs (40 atoms, 40 k-points): from 26 s (3 steps) to 3.0 min (6 steps) on 16 vCPUs, summing to 13 min.", "r²SCAN+rVV10 single point with band energies, 3 runs (40 atoms, bands at 24 k-points): from 31 s (12 k-points) to 65 s (10 k-points) on 16 vCPUs (Intel Xeon), summing to 2.3 min.", "Together these used 4.2 vCPU-hours."]}}